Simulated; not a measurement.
{"formula": "Zn3BeS4", "space_group": "I-42m", "property": "self-trapping of a carrier as a small polaron", "of": {"carrier": "hole"}, "method": {"name": "r²SCAN supercell at one k-point, searched from several distortions in PBEsol, with the carrier's self-interaction avoided by taking its energy from an orbital of the distorted, neutral cell and its forces from a run with a twentieth of it", "program": "VASP 6.6.1, with our DFT code for the permittivities", "known_error": "In 34 cases in oxides and halides, of which only three were free holes, it agreed with measurement on whether a carrier traps itself."}, "notes": ["A starting distortion around a single atom was calculated for S and Zn, and for no other element. The valence-band top is mixed with Zn's 3d levels, which r²SCAN puts too high. That favours a free hole, so a hole that would trap itself may have been missed.", "The remaining notes are on the crystal's structure and ground state.", "The gap in r²SCAN is typically 20 to 30% too narrow, by our tests."], "values": {"trapping_energy_eV": 0.0}, "structure": {"cell": {"a": 5.262, "c": 10.485}, "sites": [["Zn", "2a", 0, 0, 0], ["Zn", "4d", 0, 0.5, 0.25], ["Be", "2b", 0, 0, 0.5], ["S", "8i", 0.2329, 0.2329, 0.382]], "relaxed_in": "r²SCAN", "starting_structure": "a calculated one from the Alexandria database"}, "ground_state": {"method": "r²SCAN", "program": "our DFT code", "energy_above_hull_meV_per_atom": 12, "magnetic_order": "none"}, "notes_on_the_results": {"notes": ["The supercell has 48 atoms, and its images lie 9.8 Å apart. In that cell, at one mean-value k-point, away from Γ, VASP relaxed five starting distortions with PBEsol, in which none bound the hole, and then the likeliest of them with r²SCAN. In r²SCAN, at that k-point, the undistorted cell's highest filled orbital is 77% on S and 21% on Zn, counting only what lies within spheres about the atoms.", "No self-trapped hole was found. From the likeliest starting structure it spread too far to count as localised in both functionals, even when the forces that it exerts on the atoms were artificially increased. So the trapping energy is given as 0. A large polaron, wider than the cell, isn't ruled out."]}, "run_times": {"this_property": ["Our DFT code, r²SCAN single point (8 atoms, 75 k-points): 5 s on 4 vCPUs (AMD EPYC).", "Our DFT code, r²SCAN DFPT Γ-point phonons, permittivity and Born charges with their ground state (8 atoms, 75 k-points, further k-points of its own for the field's response): 39 s on 4 vCPUs (AMD EPYC).", "pydefect, finite-size charge corrections: 2 s on 4 vCPUs (AMD EPYC)."]}}